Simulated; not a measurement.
{"formula": "Ba2Nb5O9", "space_group": "P4/mmm", "property": "dilute substitutional solute", "of": {"solute": "Co"}, "method": {"name": "r²SCAN supercell, relaxed in a fixed cell and corrected for its strain", "program": "dft", "known_error": "In pure non-magnetic metals, plain r²SCAN missed 22 measured heats of solution by 0.13 eV on average and up to 0.5, 32 changes of volume by 0.6 Å³ and up to 3.8, with transition metals' the worst, and 18 bindings with a vacancy by 0.07 eV and up to 0.2, and all three heats at saturation were 0.3 to 0.7 eV too high; no compound was checked."}, "notes": ["One atom of Co took the place of one of Nb or O or Ba in a supercell of 80 atoms that repeats every 9.3 Å, and the atoms were relaxed in the fixed cell. Each of eight unlike sites was calculated.", "An element's sites are numbered in the order in which the structure lists them."], "values": {"replaces": "Nb", "site": ["Nb", "2e", 0, 0.5, 0.5], "heat_of_solution_from_its_element_eV": 1.41, "chemical_potential_of_the_replaced_atom_for_that_heat_from_its_element_eV": -0.64, "heat_of_solution_at_saturation_eV": 1.41, "change_of_volume_Å3_per_solute_atom": -6.7, "solute_moment_μB": 1.7}, "structure": {"cell": {"a": 4.179, "c": 12.246}, "sites": [["Ba", "2g", 0, 0, 0.1681], ["Nb", "1c", 0.5, 0.5, 0], ["Nb", "2e", 0, 0.5, 0.5], ["Nb", "2h", 0.5, 0.5, 0.337], ["O", "1b", 0, 0, 0.5], ["O", "2f", 0, 0.5, 0], ["O", "2h", 0.5, 0.5, 0.1606], ["O", "4i", 0, 0.5, 0.3273]], "relaxed_in": "r²SCAN", "starting_structure": "a measured one from the Crystallography Open Database"}, "ground_state": {"method": "r²SCAN", "program": "dft", "energy_above_hull_meV_per_atom": 0, "magnetic_order": "none"}, "notes_on_the_results": {"notes": ["Its heat of solution on Nb2 is 1.41 eV, counted from ferromagnetic fcc Co (space group Fm-3m, lower in r²SCAN than its usual form). That is for the growth of the host that favours the solute most, with a chemical potential, counted from the element at 0 K, of −0.64 eV for Nb, in equilibrium with solid BaNb₈O₁₄ from the Materials Project and solid Ba₉Nb₁₀O₃₀ from the Materials Project. The heat would be 1.51 eV on Nb3, 2.30 eV on Nb1, 3.25 eV on O1, 3.43 eV on Ba, 3.89 eV on O4, 4.23 eV on O2 and 4.41 eV on O3, in the growth that favours each. So those differences needn't be site preferences. The Co prefers the site of Nb2 to that of Ba by 2.02 eV where the host is grown poorest in Nb or Ba, and the site of Nb2 to that of O1 by 1.21 eV where it is poorest in O. None of the compounds of Co that were calculated would form first in that growth, so the heat at saturation is the same. The higher the heat at saturation, the less dissolves. r²SCAN puts the magnetic metal Co too low in energy beside many of its compounds, so a heat that is counted from it may be some tenths of an eV too high, above all where the solute loses its moment.", "With the Co on Nb2, relaxing moves the nearest atoms: 4 O by 0.02 Å inwards on average. The Co stays on the site, and as nearest neighbours has 4 O at 2.05 to 2.12 Å. By the cell's stress and the host's bulk modulus, each atom of Co would shrink the crystal by 6.7 Å³, or 50% of a mean atom's volume. For the fixed cell's strain, 0.02 eV has been taken off its energy there. The Co has a moment of 1.68 μB. A real solute's may fluctuate or be screened, which this calculation can't show, and its size and heat depend on it. The cell has a net moment of 1.63 μB, along the solute's.", "On Nb3 the Co would change the volume by −2.8 Å³, has a moment of 2.08 μB, and has 5 O at 2.17 to 2.24 Å. On Nb1 it would change the volume by +0.5 Å³, has a moment of 2.45 μB, and has 6 O at 2.02 to 2.24 Å. On O1 it would change the volume by +5.5 Å³, ends 1.08 Å off the site, has a moment of 0.92 μB, and has 4 O at 2.36 Å and 4 Nb at 2.42 Å. On Ba it would change the volume by −3.6 Å³, ends 1.06 Å off the site, has a moment of 1.84 μB, and has 3 O at 2.10 Å.", "No site between the atoms was calculated. Each cell was relaxed again after the Co had been pushed 0.3 Å off its place, so that no symmetry could hold it. That lowered the cell's energy by 2.66 eV for the lone Co on O1, 0.55 eV for the lone Co on O2 and 0.30 eV for the lone Co on O3, and the results above are for those forms. A lower form may still have been missed. Zero-point motion and the entropy of vibrations are left out."]}, "run_times": {"this_property": ["Choice of a supercell: 2 s on 16 vCPUs (AMD EPYC).", "r²SCAN single point, 21 runs: from 27 s (16 atoms, 720 k-points) to 11 min (80 atoms, 144 k-points, spin-polarised) on 16 vCPUs (AMD EPYC), summing to 68 min.", "r²SCAN single point, 4 runs (80 atoms, 144 k-points, spin-polarised): 6.1 to 16 min each on 32 vCPUs, summing to 40 min.", "r²SCAN relaxation in a fixed cell, 43 runs (80 atoms, 18 k-points): from 48 s (5 steps) to 6.8 min (spin-polarised, 11 steps) on 16 vCPUs (AMD EPYC), summing to 1.9 h.", "Together these used 70 vCPU-hours.", "Its runs, timed or not, include those on the perfect crystal, but not any shared ones behind its elements' energies and its competing phases."]}}